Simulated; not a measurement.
{"material": "amorphous SiO₂/largely crystalline HfO₂ with an oxide layer of In, at 10.9×10¹⁴ cations/cm²", "family": "thinner and thicker dipole layers between amorphous silica and largely crystalline hafnia", "design": {"dopant": "In", "codopant": null, "share": 50, "cations": 12}, "added_cations_1e14_per_cm2": {"In": 10.88}, "method": "Learned potentials made this structure. NEP89 quenched the two films, and PET-MAD relaxed them, and then, with every mass set to 25 u, melted the middle of the stack at 5000 K, held it at 3200 K for 4.5 ps, cooled it to 1400 K in 9 ps and then to 100 K, and relaxed it. r²SCAN at 500 eV (PAW, Γ point, dipole correction) then relaxed it for up to 12 steps, towards 0.12 eV/Å. Atoms tagged 0 stayed where the potentials put them, and those tagged 2 moved as one body. The undoped stacks' and crystalline oxides' values were calculated beforehand in the DFT code, with the same PAW files. A threshold shift is the vacuum step of a blank, which is the same stack with a layer of HfO₂, less this stack's. The blank's layer has as many cations as this one. What HSE06 adds to the blank is taken from a blank with eight. No cell was tested for whether bonds still join the silica to the hafnia.", "check_against_measurements": "At this dose the method failed its check. With La, Al and Y, mean shifts from the blank were 0.37 V off, where predicting no shift gives 0.29, though the three came out in the measured order. From the stack with no layer, which wasn't the check's zero, they were 0.20 V off. The measured values were interpolated or scaled from other doses, and the other elements and quantities are unchecked at this one. No measured shift was compared for In.", "limits": "There is no silicon channel, gate metal or fixed charge, and the layer was put at the interface by hand. The potentials have no explicit long-range electrostatics. PET-MAD's energies favour large dipoles more than r²SCAN's do, so it probably exaggerates differences between layers. The slab's free faces can set its gap. The melt's height is fixed by an assumed volume for each oxide, which the added thickness mostly repeats.", "note": "This is one small glass. Its step scatters from glass to glass by 0.6 to 1.2 V, depending on the layer, so only the mean of many is a prediction. A state's shares are as the DFT code divides it among the atoms, and another division would give other shares.", "zero_of_the_shifts": "The blank only adds HfO₂ to HfO₂, which should shift nothing, yet its vacuum step lies 0.41 ± 0.05 V from that of the stack with no layer, for an unknown cause. So the zero of these shifts is unsure by about that much, and those from the blank were mostly more negative than the measured ones. This layer's mean shift is negative from the blank and positive from the stack with no layer, so the calculation doesn't show which way it moves a threshold.", "threshold_shift_of_all_cells_V": {"mean": -0.212, "standard_error": 0.07, "cells": 126, "mean_from_the_stack_with_no_layer": 0.197}, "r2SCAN": {"vacuum_step_hafnia_less_silica_eV": -1.194, "slab_gap_eV": 2.543, "highest_filled_state_shares": {"O": 0.95, "Si": 0.0, "Hf": 0.03, "In": 0.02}, "lowest_empty_state_shares": {"O": 0.56, "Si": 0.02, "Hf": 0.03, "In": 0.39}, "threshold_shift_V": -0.665, "largest_force_left_eV_per_angstrom": 0.086, "dopants": {"In": {"effective_coordination_number": 4.8, "oxygen_bond_angstrom": 2.148, "share_of_its_oxygens_on_Si": 0.31, "share_of_its_oxygens_on_Hf": 0.56}}, "Si_O_Si_bridges": 43, "oxygens_on_one_Si": 10, "O_O_bonds": 0}, "structure_from_the_learned_potentials": {"cell_angstrom": [10.5, 10.5, 30.0], "elements": "O Si O O O O Si O O O Si O O Si O O Si Si Si O O Si O O O Si Si O Si O O O Si O O Si Si O O Si O Si O Si O O O O Si Si O O Si O O Si O O Si O O O O O O O Si O O O Si O O O Hf O O O O O Hf O O Hf O O Hf O O O Hf O O O Hf O O O Hf O Hf O O O O O O O O O O O Hf O O Hf Hf Hf O O Hf O O Hf Hf Hf Hf Hf Hf Hf O O O Hf Hf Hf O O O O O O Hf O In O O In In In O O In O In In In O O O O O O O O O In O In O In O In O", "tags": "010010001011001101110100101100110100100110001000000100100001011101101111112212221112112212212112212111222112122222112122222121222111111121111212111111111111111111111111111111", "positions_angstrom": [[7.891, 5.193, 6.357], [9.322, 1.589, 10.822], [6.822, 0.282, 8.087], [1.609, 0.13, 8.037], [2.197, 1.053, 10.125], [0.536, 1.276, 5.916], [8.693, 3.921, 7.021], [8.406, 7.182, 8.058], [3.341, 8.753, 12.35], [0.491, 7.145, 7.951], [8.45, 4.942, 10.014], [7.952, 1.705, 9.899], [2.058, 3.404, 5.407], [9.74, 7.282, 8.997], [9.539, 6.176, 10.137], [6.936, 8.939, 10.11], [4.563, 2.6, 8.296], [2.286, 7.852, 11.602], [3.039, 4.978, 11.468], [6.886, 5.379, 9.949], [5.439, 8.671, 7.79], [9.916, 9.004, 11.23], [3.94, 5.146, 5.268], [1.858, 6.798, 5.678], [2.802, 5.186, 9.852], [4.308, 0.776, 5.967], [5.701, 6.002, 10.841], [9.718, 5.619, 14.201], [6.03, 9.64, 8.941], [7.02, 7.79, 5.884], [6.62, 9.463, 12.806], [3.948, 1.161, 12.125], [7.302, 1.797, 8.353], [9.976, 8.714, 9.66], [4.41, 7.724, 5.522], [0.564, 7.515, 6.354], [7.106, 8.435, 11.656], [9.622, 7.086, 5.726], [4.414, 2.258, 5.218], [4.706, 6.716, 17.62], [9.585, 0.043, 11.318], [1.221, 1.483, 8.84], [6.127, 2.892, 8.393], [3.434, 6.524, 6.004], [8.673, 8.673, 18.91], [3.928, 3.719, 7.341], [5.436, 10.142, 5.61], [4.317, 1.161, 7.559], [8.194, 6.815, 6.478], [3.628, 3.622, 5.752], [8.135, 2.38, 7.069], [2.37, 6.322, 12.158], [0.884, 2.815, 6.336], [3.536, 6.479, 7.614], [10.376, 1.87, 9.616], [1.424, 10.497, 6.416], [8.848, 4.271, 8.582], [2.868, 0.084, 5.679], [5.616, 8.594, 6.173], [8.609, 4.061, 11.309], [0.703, 9.109, 6.097], [6.371, 7.025, 11.91], [4.694, 5.021, 11.667], [4.814, 10.393, 9.876], [10.112, 3.799, 6.248], [4.15, 2.508, 9.835], [3.327, 6.597, 9.212], [1.507, 2.741, 7.852], [4.81, 6.87, 9.814], [8.706, 8.158, 11.943], [3.778, 1.061, 10.503], [2.418, 7.768, 9.956], [8.294, 1.148, 18.881], [6.469, 8.526, 20.321], [10.146, 0.557, 23.252], [8.398, 9.941, 22.965], [10.126, 0.671, 21.178], [6.646, 9.619, 24.777], [8.397, 7.218, 22.773], [8.393, 1.968, 22.766], [9.857, 4.495, 18.807], [2.645, 3.236, 17.718], [8.185, 5.944, 18.862], [4.895, 8.472, 24.354], [10.084, 6.536, 20.927], [10.222, 0.357, 16.691], [1.394, 8.473, 24.358], [1.394, 4.695, 22.968], [3.137, 4.712, 14.996], [4.895, 9.942, 22.963], [8.394, 3.219, 24.352], [5.143, 3.488, 19.662], [8.396, 4.693, 22.966], [1.308, 5.311, 19.332], [8.211, 7.228, 20.395], [3.146, 1.926, 24.722], [3.15, 7.178, 24.73], [4.567, 2.272, 14.924], [6.645, 5.806, 23.257], [8.227, 3.922, 17.331], [8.733, 1.852, 16.977], [3.169, 0.618, 21.159], [4.893, 4.694, 22.966], [6.642, 7.178, 24.725], [6.644, 1.927, 24.72], [3.197, 5.921, 21.047], [10.394, 3.095, 20.31], [4.891, 7.219, 22.77], [5.037, 0.553, 18.822], [4.893, 1.968, 22.766], [10.142, 1.925, 24.725], [1.394, 9.943, 22.965], [3.145, 0.557, 23.251], [1.392, 7.221, 22.776], [10.344, 5.56, 17.076], [8.591, 1.969, 20.67], [8.396, 8.471, 24.356], [3.199, 4.451, 19.213], [3.144, 9.619, 24.778], [1.392, 1.97, 22.768], [4.894, 3.219, 24.352], [10.147, 9.618, 24.781], [10.142, 7.176, 24.734], [1.516, 7.052, 20.39], [10.144, 5.809, 23.26], [1.359, 1.678, 20.635], [1.393, 3.221, 24.354], [6.647, 0.556, 23.25], [3.144, 5.809, 23.258], [5.088, 1.107, 16.556], [3.291, 8.357, 20.306], [2.871, 3.036, 20.542], [6.657, 1.032, 21.076], [6.626, 4.405, 18.595], [4.94, 7.278, 20.733], [4.765, 1.736, 20.574], [6.644, 4.367, 24.78], [6.656, 6.091, 21.172], [5.826, 2.994, 17.15], [7.969, 3.692, 19.896], [5.046, 5.968, 19.093], [10.144, 4.366, 24.782], [1.552, 1.656, 17.09], [3.143, 4.367, 24.782], [4.628, 10.053, 13.164], [7.129, 0.325, 16.74], [3.226, 6.062, 17.477], [9.986, 7.705, 14.16], [8.437, 5.642, 15.987], [1.67, 5.848, 16.081], [9.597, 2.156, 12.372], [8.44, 7.807, 15.823], [10.17, 8.697, 17.368], [1.641, 0.699, 18.902], [3.115, 9.596, 18.614], [6.974, 10.008, 18.918], [8.654, 3.924, 13.359], [8.788, 2.357, 14.992], [0.881, 7.805, 15.712], [10.421, 2.792, 17.689], [5.349, 10.106, 15.07], [5.852, 5.879, 16.782], [2.39, 3.671, 12.088], [0.74, 8.425, 12.017], [9.284, 9.706, 14.126], [1.23, 8.273, 18.768], [5.237, 4.254, 15.447], [3.217, 0.402, 16.848], [7.353, 9.479, 15.032], [4.746, 8.305, 17.749], [2.871, 2.879, 13.864], [1.421, 1.812, 14.915], [10.153, 1.043, 14.124], [7.086, 4.708, 14.569]]}, "structure_after_r2SCAN": {"cell_angstrom": [10.5, 10.5, 30.0], "elements": "O Si O O O O Si O O O Si O O Si O O Si Si Si O O Si O O O Si Si O Si O O O Si O O Si Si O O Si O Si O Si O O O O Si Si O O Si O O Si O O Si O O O O O O O Si O O O Si O O O Hf O O O O O Hf O O Hf O O Hf O O O Hf O O O Hf O O O Hf O Hf O O O O O O O O O O O Hf O O Hf Hf Hf O O Hf O O Hf Hf Hf Hf Hf Hf Hf O O O Hf Hf Hf O O O O O O Hf O In O O In In In O O In O In In In O O O O O O O O O In O In O In O In O", "tags": "010010001011001101110100101100110100100110001000000100100001011101101111112212221112112212212112212111222112122222112122222121222111111121111212111111111111111111111111111111", "positions_angstrom": [[7.891, 5.193, 6.357], [9.317, 1.576, 10.703], [6.822, 0.282, 8.087], [1.609, 0.13, 8.037], [2.157, 1.072, 10.154], [0.536, 1.276, 5.916], [8.693, 3.921, 7.021], [8.406, 7.182, 8.058], [3.285, 8.898, 12.264], [0.491, 7.145, 7.951], [8.406, 4.973, 9.98], [7.901, 1.732, 9.898], [2.058, 3.404, 5.407], [9.74, 7.282, 8.997], [9.543, 6.167, 10.128], [6.946, 8.897, 10.05], [4.563, 2.6, 8.296], [2.282, 7.936, 11.527], [2.989, 5.037, 11.405], [6.86, 5.482, 9.876], [5.439, 8.671, 7.79], [9.852, 9.018, 11.187], [3.94, 5.146, 5.268], [1.858, 6.798, 5.678], [2.735, 5.264, 9.801], [4.308, 0.776, 5.967], [5.665, 6.032, 10.804], [9.967, 5.617, 14.008], [6.03, 9.64, 8.941], [7.02, 7.79, 5.884], [6.659, 9.528, 12.67], [3.96, 1.161, 12.084], [7.302, 1.797, 8.353], [9.955, 8.732, 9.622], [4.41, 7.724, 5.522], [0.564, 7.515, 6.354], [7.094, 8.418, 11.596], [9.622, 7.086, 5.726], [4.414, 2.258, 5.218], [4.903, 6.674, 17.161], [9.444, 0.04, 11.258], [1.221, 1.483, 8.84], [6.127, 2.892, 8.393], [3.434, 6.524, 6.004], [8.93, 8.656, 18.583], [3.928, 3.719, 7.341], [5.436, 10.142, 5.61], [4.317, 1.161, 7.559], [8.194, 6.815, 6.478], [3.628, 3.622, 5.752], [8.135, 2.38, 7.069], [2.386, 6.416, 12.106], [0.884, 2.815, 6.336], [3.536, 6.479, 7.614], [10.278, 1.742, 9.421], [1.424, 10.497, 6.416], [8.848, 4.271, 8.582], [2.868, 0.084, 5.679], [5.616, 8.594, 6.173], [8.456, 4.057, 11.249], [0.703, 9.109, 6.097], [6.308, 7.046, 11.903], [4.654, 5.017, 11.584], [4.807, 10.381, 9.871], [10.112, 3.799, 6.248], [4.124, 2.498, 9.823], [3.291, 6.66, 9.186], [1.507, 2.741, 7.852], [4.753, 6.937, 9.831], [8.683, 8.093, 11.858], [3.76, 1.045, 10.467], [2.39, 7.857, 9.889], [8.584, 1.124, 18.478], [6.711, 8.411, 19.926], [10.401, 0.362, 22.745], [8.653, 9.746, 22.458], [10.382, 0.541, 20.685], [6.901, 9.424, 24.27], [8.652, 7.022, 22.266], [8.649, 1.772, 22.258], [10.146, 4.46, 18.436], [3.002, 3.072, 17.248], [8.353, 5.953, 18.299], [5.15, 8.276, 23.847], [10.302, 6.262, 20.342], [10.47, 0.304, 16.297], [1.65, 8.278, 23.85], [1.65, 4.499, 22.46], [3.332, 4.645, 14.596], [5.15, 9.747, 22.455], [8.65, 3.023, 23.844], [5.475, 3.432, 19.417], [8.651, 4.497, 22.458], [1.644, 5.141, 18.87], [8.442, 7.121, 19.927], [3.402, 1.731, 24.214], [3.405, 6.982, 24.223], [4.852, 2.222, 14.594], [6.9, 5.611, 22.749], [8.47, 3.828, 16.997], [9.029, 1.833, 16.598], [3.414, 0.461, 20.656], [5.148, 4.498, 22.459], [6.897, 6.983, 24.218], [6.9, 1.731, 24.212], [3.48, 5.759, 20.566], [10.694, 2.996, 19.903], [5.147, 7.023, 22.263], [5.31, 0.527, 18.4], [5.148, 1.772, 22.258], [10.397, 1.73, 24.217], [1.65, 9.748, 22.457], [3.4, 0.362, 22.743], [1.647, 7.025, 22.268], [10.562, 5.56, 16.752], [8.913, 1.936, 20.234], [8.652, 8.275, 23.849], [3.519, 4.315, 18.72], [3.399, 9.424, 24.27], [1.647, 1.775, 22.26], [5.149, 3.023, 23.844], [10.402, 9.422, 24.274], [10.398, 6.98, 24.226], [1.775, 6.871, 19.938], [10.4, 5.613, 22.752], [1.617, 1.542, 20.152], [1.649, 3.025, 23.846], [6.902, 0.36, 22.742], [3.399, 5.613, 22.751], [5.303, 1.135, 16.288], [3.486, 8.218, 19.931], [3.153, 2.876, 20.024], [6.935, 0.853, 20.58], [6.893, 4.353, 18.301], [5.166, 7.164, 20.225], [5.004, 1.642, 20.138], [6.9, 4.171, 24.272], [6.892, 5.927, 20.629], [5.943, 3.112, 16.864], [8.323, 3.712, 19.549], [5.272, 5.836, 18.584], [10.4, 4.17, 24.274], [1.804, 1.56, 16.646], [3.398, 4.171, 24.274], [4.665, 10.052, 13.155], [7.366, 0.451, 16.362], [3.438, 5.999, 17.012], [10.166, 7.686, 13.927], [8.56, 5.693, 15.793], [1.842, 5.797, 15.654], [9.87, 2.232, 12.093], [8.666, 7.843, 15.581], [10.411, 8.682, 17.024], [1.82, 0.546, 18.44], [3.284, 9.475, 18.226], [7.242, 10.017, 18.667], [8.92, 3.936, 13.208], [9.067, 2.318, 14.639], [1.142, 7.803, 15.375], [10.744, 2.769, 17.29], [5.509, 9.974, 14.978], [6.057, 6.022, 16.229], [2.3, 3.726, 11.948], [0.717, 8.468, 11.935], [9.452, 9.688, 13.836], [1.449, 8.14, 18.38], [5.428, 4.273, 15.092], [3.451, 0.312, 16.466], [7.556, 9.501, 14.792], [4.916, 8.232, 17.505], [3.139, 2.774, 13.515], [1.673, 1.697, 14.532], [10.396, 0.982, 13.756], [7.327, 4.689, 14.33]]}, "run_times": ["melt and quench of 2 cells with the learned potential PET-MAD, 64 runs (174 atoms): 3,226 to 5,689 s each on 4 vCPUs (AMD EPYC, Intel Xeon).", "r²SCAN relaxation, 127 runs (174 atoms): 132 to 1,174 s each on 16 vCPUs (AMD EPYC, Intel Xeon).", "HSE06 single point, 4 runs (174 atoms): 539 to 1,012 s each on 16 vCPUs (AMD EPYC, Intel Xeon)."]}